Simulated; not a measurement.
{"formula": "Cs2DyPu2S6", "space_group": "C2/m", "property": "relaxed structure and formation energy", "method": {"name": "r²SCAN+rVV10", "program": "our DFT code", "known_error": "On compounds of Pa to Cm in our tests, with or without rVV10, it missed over 50 measured formation enthalpies by 0.07 to 0.08 eV per atom and 147 volumes by 2.2% on average."}, "notes": ["A learned potential took the relaxation's first steps, and DFT finished it. No distortion of lower symmetry was looked for, except any that an order of spins or orbitals brings, so the crystal may be unstable against one.", "The values with spin–orbit coupling rest on a further run, with no atom moved and the spins started along c. All the others leave it out. The coupling's change in the states at the Fermi level is from a coarse mesh of k-points, which in our tests left it up to 0.06 per eV per atom off.", "The hull is built from a list of measured and predicted phases of these elements, in the same method. Most of those were relaxed by a learned potential and then loosely by DFT, which in a few left the potential's cell as it was.", "The density takes Pu's mass number as 244.", "The states at the Fermi level are averaged over about 0.1 eV.", "A label such as S1 counts that element's sites, in the structure's order.", "Our list of phases has no other structure of this formula, so none was compared.", "Dy is calculated as trivalent, with its 4f electrons held in the core, so their moment and levels are left out. Its PAW file is pslibrary's, regenerated with an added f projector that was set by agreement with VASP.", "Holding 4f in the core leaves false steps in formation energy from one lanthanide to the next. The energy above the hull mostly cancels these steps. A frozen 4f shell overstates the lanthanides' contraction.", "A partly filled 5f shell has several states in r²SCAN, and a calculation can end in one that is up to 0.1 eV per atom above the lowest, with another gap and another ranking of the magnetic orders.", "The moments on plutonium are the spins alone, without the orbital moment, which opposes the spin and is usually as large or larger. The real moments on plutonium, and their order, may be quite different, or they may vanish. With five 5f electrons plutonium's real moment is about 1 μB at most, and with six it is zero, so a larger spin here doesn't mean a larger real moment.", "Plutonium has no stable isotope, so this crystal is radioactive.", "The formation energy isn't corrected for spin–orbit coupling.", "Its values with spin–orbit coupling are our DFT code's without it, plus the changes that VASP finds in r²SCAN, since our DFT code can't add it with our PAW files that hold 4f electrons in the core.", "r²SCAN+rVV10 can give a metal moments that are too large, or that the real one lacks, and can choose the wrong order."], "caution": "Some of these results are doubtful; see the notes after them.", "structure": {"cell": {"a": 7.065, "b": 12.021, "c": 8.444, "beta": 105.3}, "sites": [["Cs", "4g", 0, 0.1675, 0], ["Dy", "2c", 0, 0, 0.5], ["Pu", "4h", 0, 0.3347, 0.5], ["S", "4i", 0.2695, 0, 0.3194], ["S", "8j", 0.2252, 0.1679, 0.6769]], "relaxed_in": "r²SCAN+rVV10", "before_relaxation": {"source": "a calculated one from the Alexandria database", "space_group": "C2/m", "cell": {"a": 7.023, "b": 12.178, "c": 8.534, "beta": 105.66}, "sites": [["Cs", "4g", 0, 0.1655, 0], ["Dy", "2c", 0, 0, 0.5], ["Pu", "4h", 0, 0.3339, 0.5], ["S", "4i", 0.278, 0, 0.3252], ["S", "8j", 0.2249, 0.169, 0.6745]]}}, "values": {"formation_energy_eV_per_atom": -2.006, "energy_above_hull_meV_per_atom": 3, "band_gap_eV": 0.0, "states_at_fermi_level_per_eV_per_atom": 0.56, "unenhanced_sommerfeld_coefficient_mJ_per_K2_per_mol_of_atoms": 1.32, "density_g_per_cm3": 5.32, "volume_Å3_per_atom": 31.44, "magnetic_order_without_4f_moments": "ferromagnetic", "kind_of_order_is_decided_in_this_method": false, "net_moment_without_4f_moments_μB_per_formula_unit": 9.0, "band_gap_with_spin_orbit_eV": 0.0, "states_at_fermi_level_with_spin_orbit_per_eV_per_atom": 0.64, "dimensions_of_bonding": 3, "is_polar": false, "nearest_neighbours_Å": {"Dy–S": 2.74, "Pu–S": 2.74, "Cs–S": 3.5}, "neighbours": {"Cs": "6 S (4 at 3.50 and 2 at 3.51 Å)", "Dy": "6 S (2 at 2.74 and 4 at 2.75 Å) [DyS₆ octahedron, angles 85 to 95°]", "Pu": "6 S (4 at 2.74 and 2 at 2.76 Å) [PuS₆ octahedron, angles 84 to 96°]", "S1": "1 Dy at 2.74 Å, 2 Pu at 2.76 Å and 2 Cs at 3.50 Å", "S2": "2 Pu at 2.74 Å, 1 Dy at 2.75 Å and 2 Cs at 3.50 and 3.51 Å"}, "shortest_distances_of_other_pairs_Å": {"Pu–Pu": 3.97}, "lowest_mixture_of_other_formulas": [{"formula": "Cs2Pu3S6", "space_group": "C2/m", "share_of_atoms": 0.462, "formation_energy_eV_per_atom": -1.929, "structure_is_from": "Alexandria"}, {"formula": "CsDyS2", "space_group": "P6_3/mmc", "share_of_atoms": 0.364, "formation_energy_eV_per_atom": -2.181, "structure_is_from": "the Materials Project"}, {"formula": "Pu3S5", "space_group": "Pnma", "share_of_atoms": 0.112, "formation_energy_eV_per_atom": -2.043, "structure_is_by_analogy": true}, {"formula": "CsPu2S6", "space_group": "Immm", "share_of_atoms": 0.063, "formation_energy_eV_per_atom": -1.545, "structure_is_by_analogy": true}], "energy_above_that_mixture_meV_per_atom": 3}, "notes_on_the_results": {"notes": ["Another state ties with parallel spins, which are shown by convention.", "Through its 6 S, Dy shares edges with 6 Pu. Through its 6 S, Pu shares edges with 3 Dy and 3 Pu. That count leaves out Cs.", "The formation energy is relative to bcc Cs, hcp Dy (taken without spin, though weak 5d moments would lower that metal by about 20 meV per atom in r²SCAN with 4f frozen), distorted δ-Pu (not its usual form, antiferromagnetic in r²SCAN+rVV10, unlike the real metal) and orthorhombic S₈.", "The magnetic order is undecided, since the lowest states are too close to rank with confidence.", "Any gap is under 0.05 eV. Its Fermi level lies about 0.1 eV above a gap of about 0.5 eV, with 1 electron between them for every 11 atoms. r²SCAN puts the filled 5f levels of plutonium too high and the empty ones too low, which can close a gap, and then makes its magnetic order unreliable."]}, "run_times": {"relaxation_and_ground_state": ["The learned potential PET-OMat, first guess at the structure, which DFT may not use (11 atoms): 8 s on 4 vCPUs (Intel Xeon).", "Our DFT code, r²SCAN+rVV10 single point (11 atoms, 30 k-points, spin-polarised): 2.0 min on 4 vCPUs (Intel Xeon).", "Our DFT code, r²SCAN+rVV10 single point, 22 runs (spin-polarised): from 24 s (11 atoms, 100 k-points, light settings) to 6.3 min (22 atoms, 144 k-points) on 16 vCPUs (Intel Xeon), summing to 38 min.", "Our DFT code, r²SCAN+rVV10 single point (44 atoms, 72 k-points, spin-polarised): 64 min on 32 vCPUs (Intel Xeon).", "Our DFT code, r²SCAN+rVV10 relaxation, 3 runs (spin-polarised): from 4.1 min (11 atoms, 108 k-points, 6 steps) to 22 min (44 atoms, 18 k-points, 5 steps) on 16 vCPUs (Intel Xeon), summing to 30 min.", "Our DFT code, r²SCAN+rVV10 single point, with its SCF unconverged (44 atoms, 72 k-points, spin-polarised): 57 min on 16 vCPUs (Intel Xeon).", "Our DFT code, r²SCAN+rVV10 single point with band energies, 3 runs (11 atoms, 288 k-points, spin-polarised): from 1.9 min (bands at 17 k-points) to 2.5 min (bands at 217 k-points) on 16 vCPUs (Intel Xeon), summing to 6.7 min."]}}